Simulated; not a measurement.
{"material": "amorphous Hf₂Ta₂O₉ on Si", "family": "amorphous insulators on silicon, germanium and other cubic channels", "design": {"channel": "Si", "host": "Ta", "guest": "Hf", "share": 0.5, "nitrogen": 0}, "what": "one periodic stack of amorphous Hf₂Ta₂O₉ and Si(001), with two interfaces", "formula": "Hf16Ta16O88Si88", "method": "A stack is periodic, with two abrupt interfaces on Si(001), and has no native oxide, interlayer, hydrogen or fixed charge. The insulator has just enough extra anions to take the electrons of the faces' cut bonds. The insulator was melted and quenched between the faces by the learned potential PET-MAD, with every mass set to 25 u, under restraints that keep the channel whole, its back bonds free of anions, the anions apart and the film unpolarised. Then r²SCAN relaxed it for up to about eight steps at one k-point, with the channel's inner planes held, and lined up the two sides by the potentials at their atoms. The insulator's edges are medians over 6 cells of the glass alone, which PET-MAD quenched and r²SCAN relaxed. They are from PBE0 with 1/ε∞ of exact exchange, in one snapshot of PET-MAD's zero-point and 300 K vibrations. The channel's edges are HSE06's at r²SCAN's lattice, with the valence edge raised as spin–orbit coupling raises r²SCAN's. The code is our DFT code, but for the channel's lattice and spin–orbit shift and the glass's ε∞, which are VASP's.", "check_against_measurements": {"summary": "This method failed its check, against internal photoemission from one group on 12 channels and photoemission from seven groups on silicon. Between channels, a change in the insulator's conduction edge over the channel's valence edge was 0.68 eV off (root mean square), where 0.5 was allowed and predicting no change gives 0.70. A change of insulator was 0.69 eV off for electrons, against 0.64, and 0.87 for holes, against 0.92. Without silica, both were about twice as far off as predicting no change. Against internal photoemission, the conduction edges of insulators other than silica lay 0.5 eV too low on silicon, on average, and 0.5 eV too high on germanium. Barriers for holes were 0.7 eV too high on average, and Al₂O₃'s and HfO₂'s on silicon 0.9 to 2.3 eV too high. Nine of the alloy channels weren't compared, SiGe among them. The channel's gap, which the barrier for electrons subtracts, is unchecked, as are the density, the permittivity and the bonds.", "properties": {}}, "caveats": ["The potential feels no long-range field, and it sets where the ions near the interface end up, and so the interface's dipole. Melting eight pairs again in r²SCAN moved their mean barriers by up to 0.7 eV, and the standard errors leave that out.", "A stack has a gap if r²SCAN gives it over 0.3 eV at its one k-point. The others are averaged in, and the mean is unsound if they are the majority.", "By our own rule, a cell is partly crystallised if its cations' strongest Bragg peak is over half a perfect crystal's. Glassy ones have 0.15 to 0.4 of it, and some lie between.", "The hybrid's gaps of these glasses can miss those of real films by about 2 eV either way. Silica's is 9.9 eV against a measured 8.9 (Afanas'ev and Stesmans, 2000)."], "against_photoemission": "This very pair wasn't compared. In the check's Al₂Hf₂O₇ on Si, the insulator's conduction edge over the channel's valence edge is 0.76 eV below one group's measured value, and the barrier for holes is 1.77 eV above one group's measured value. In the check's HfO₂ on Si, the insulator's conduction edge over the channel's valence edge is 0.65 eV below the median of 3 series of measurements (whose values span 0.1 eV), and the barrier for holes is 1.12 eV above the median of 6 series of measurements (whose values span 0.6 eV). In the check's Hf₀.₇Si₀.₃O₂ on Si, the insulator's conduction edge over the channel's valence edge is 0.37 eV below the median of 2 series of measurements (whose values span 0.5 eV), and the barrier for holes is 1.20 eV above the median of 2 series of measurements (whose values span 0.6 eV). In the check's Hf₀.₉Si₀.₁O₂ on Si, the insulator's conduction edge over the channel's valence edge is 0.25 eV below one group's measured value, and the barrier for holes is 0.63 eV above one group's measured value. In the check's Ta₂O₅ on Si, the barrier for holes is 0.53 eV above one group's measured value. This design may miss by another amount.", "this_stack": {"electron_barrier_ev": 0.895, "hole_barrier_ev": 3.866, "r2scan_gap_at_one_k_point_ev": 1.247}, "mean_of_all_stacks": {"electron_barrier_ev": 1.043, "hole_barrier_ev": 3.718, "percent_with_a_gap": 100.0}, "partly_crystallised": false, "strongest_bragg_peak_of_the_cations": 0.316, "mean_atom_of_the_channel_faces": {"bonds_to_insulator_anions": 2.0, "bonds_to_insulator_cations": 0.0, "bonds_along_the_face": 0.0, "share_with_under_four_bonds": 0.0}, "largest_force_left_ev_angstrom": 0.102, "quench_ps": 13.8, "structure_from_learned_potential": {"lattice_angstrom": [[10.88, 0.0, 0.0], [0.0, 10.88, 0.0], [0.0, 0.0, 30.32]], "sites_fractional": [["Si", 0.9515, 0.9705, 0.4503], ["Si", 0.2771, 0.2532, 0.4503], ["Si", 0.9923, 0.4592, 0.4515], ["Si", 0.2567, 0.7802, 0.4505], ["Si", 0.482, 0.9683, 0.4449], ["Si", 0.768, 0.2695, 0.4521], ["Si", 0.4745, 0.4636, 0.4364], ["Si", 0.7468, 0.7548, 0.4588], ["Si", 0.125, 0.3544, 0.4044], ["Si", 0.3762, 0.115, 0.4029], ["Si", 0.1107, 0.8775, 0.4059], ["Si", 0.3585, 0.6227, 0.4051], ["Si", 0.6294, 0.3627, 0.3998], ["Si", 0.8613, 0.1199, 0.4049], ["Si", 0.6261, 0.8596, 0.4039], ["Si", 0.8732, 0.617, 0.4126], ["Si", 0.9941, 0.2393, 0.3594], ["Si", 0.2422, 0.9971, 0.3595], ["Si", 0.9935, 0.7427, 0.362], ["Si", 0.2408, 0.4936, 0.3595], ["Si", 0.4982, 0.2418, 0.3575], ["Si", 0.7423, 0.9945, 0.359], ["Si", 0.4932, 0.7422, 0.3595], ["Si", 0.7525, 0.5013, 0.3604], ["Si", 0.125, 0.125, 0.314], ["Si", 0.375, 0.375, 0.314], ["Si", 0.125, 0.625, 0.314], ["Si", 0.375, 0.875, 0.314], ["Si", 0.625, 0.125, 0.314], ["Si", 0.875, 0.375, 0.314], ["Si", 0.625, 0.625, 0.314], ["Si", 0.875, 0.875, 0.314], ["Si", 0.0, 0.0, 0.2691], ["Si", 0.25, 0.25, 0.2691], ["Si", 0.0, 0.5, 0.2691], ["Si", 0.25, 0.75, 0.2691], ["Si", 0.5, 0.0, 0.2691], ["Si", 0.75, 0.25, 0.2691], ["Si", 0.5, 0.5, 0.2691], ["Si", 0.75, 0.75, 0.2691], ["Si", 0.125, 0.375, 0.2243], ["Si", 0.375, 0.125, 0.2243], ["Si", 0.125, 0.875, 0.2243], ["Si", 0.375, 0.625, 0.2243], ["Si", 0.625, 0.375, 0.2243], ["Si", 0.875, 0.125, 0.2243], ["Si", 0.625, 0.875, 0.2243], ["Si", 0.875, 0.625, 0.2243], ["Si", 0.0, 0.25, 0.1794], ["Si", 0.25, 0.0, 0.1794], ["Si", 0.0, 0.75, 0.1794], ["Si", 0.25, 0.5, 0.1794], ["Si", 0.5, 0.25, 0.1794], ["Si", 0.75, 0.0, 0.1794], ["Si", 0.5, 0.75, 0.1794], ["Si", 0.75, 0.5, 0.1794], ["Si", 0.125, 0.125, 0.1346], ["Si", 0.375, 0.375, 0.1346], ["Si", 0.125, 0.625, 0.1346], ["Si", 0.375, 0.875, 0.1346], ["Si", 0.625, 0.125, 0.1346], ["Si", 0.875, 0.375, 0.1346], ["Si", 0.625, 0.625, 0.1346], ["Si", 0.875, 0.875, 0.1346], ["Si", 0.998, 0.9996, 0.0888], ["Si", 0.2538, 0.2507, 0.0891], ["Si", 0.9951, 0.5019, 0.0903], ["Si", 0.2538, 0.7473, 0.0886], ["Si", 0.4998, 0.0007, 0.0885], ["Si", 0.7536, 0.2493, 0.0893], ["Si", 0.4973, 0.4993, 0.0894], ["Si", 0.7508, 0.7507, 0.0885], ["Si", 0.1201, 0.3761, 0.0476], ["Si", 0.3847, 0.1327, 0.0423], ["Si", 0.1257, 0.8724, 0.0456], ["Si", 0.3767, 0.621, 0.0412], ["Si", 0.6256, 0.3751, 0.0468], ["Si", 0.8763, 0.1263, 0.0418], ["Si", 0.6224, 0.8729, 0.0431], ["Si", 0.8753, 0.6249, 0.0431], ["Si", 0.0261, 0.2357, 0.9991], ["Si", 0.2329, 0.0221, 0.0055], ["Si", 0.0267, 0.7252, 0.9999], ["Si", 0.2242, 0.5106, 0.0015], ["Si", 0.5381, 0.2342, 0.9958], ["Si", 0.7324, 0.014, 0.9996], ["Si", 0.5203, 0.7291, 0.996], ["Si", 0.7244, 0.5189, 0.0015], ["Ta", 0.1223, 0.5554, 0.7556], ["Ta", 0.9367, 0.0441, 0.5544], ["Hf", 0.7547, 0.018, 0.7433], ["O", 0.1329, 0.1317, 0.9987], ["O", 0.7729, 0.7609, 0.891], ["Hf", 0.9989, 0.2333, 0.7365], ["O", 0.6609, 0.3674, 0.7299], ["O", 0.219, 0.8202, 0.8878], ["Hf", 0.4623, 0.3406, 0.6084], ["O", 0.821, 0.1886, 0.7066], ["O", 0.5585, 0.5101, 0.4773], ["O", 0.4621, 0.6843, 0.7171], ["O", 0.4598, 0.7649, 0.5498], ["O", 0.112, 0.5522, 0.8952], ["O", 0.6454, 0.0138, 0.6925], ["O", 0.9751, 0.771, 0.9525], ["O", 0.2516, 0.2041, 0.5003], ["O", 0.6661, 0.7083, 0.5007], ["O", 0.6675, 0.8258, 0.7632], ["O", 0.8559, 0.8621, 0.4675], ["O", 0.0239, 0.0074, 0.9258], ["O", 0.3767, 0.8672, 0.4564], ["O", 0.152, 0.6464, 0.5679], ["O", 0.1836, 0.1626, 0.7484], ["O", 0.131, 0.6222, 0.9882], ["O", 0.7798, 0.996, 0.5454], ["O", 0.0263, 0.5711, 0.8166], ["O", 0.2376, 0.8099, 0.618], ["O", 0.9731, 0.6381, 0.7345], ["O", 0.538, 0.4874, 0.5704], ["O", 0.5368, 0.7825, 0.8491], ["Ta", 0.5162, 0.8201, 0.6043], ["Ta", 0.3243, 0.2823, 0.7262], ["O", 0.4863, 0.2201, 0.5557], ["O", 0.4401, 0.8867, 0.6576], ["O", 0.8779, 0.1737, 0.5905], ["Ta", 0.1797, 0.8271, 0.5613], ["Ta", 0.8234, 0.7066, 0.7508], ["O", 0.3847, 0.9729, 0.878], ["Hf", 0.5065, 0.7592, 0.7765], ["O", 0.009, 0.7988, 0.8558], ["Ta", 0.1866, 0.4934, 0.5456], ["O", 0.7836, 0.2256, 0.8973], ["O", 0.8481, 0.3785, 0.6476], ["Hf", 0.6708, 0.3611, 0.9092], ["O", 0.864, 0.9981, 0.8642], ["Hf", 0.3055, 0.7452, 0.6754], ["O", 0.6503, 0.1071, 0.7834], ["O", 0.3454, 0.5598, 0.5206], ["O", 0.9963, 0.4013, 0.7642], ["Hf", 0.6177, 0.1024, 0.5376], ["O", 0.7314, 0.6485, 0.7042], ["O", 0.0624, 0.4214, 0.5816], ["Hf", 0.6248, 0.2826, 0.7883], ["Hf", 0.952, 0.1604, 0.8934], ["Hf", 0.4959, 0.0634, 0.6592], ["O", 0.3855, 0.1074, 0.7126], ["Hf", 0.2084, 0.0192, 0.8986], ["O", 0.7623, 0.442, 0.9584], ["Ta", 0.2754, 0.1568, 0.5624], ["O", 0.6276, 0.6278, 0.986], ["O", 0.3386, 0.6441, 0.8691], ["O", 0.7947, 0.4885, 0.8707], ["O", 0.0877, 0.4861, 0.4934], ["O", 0.8865, 0.8712, 0.7595], ["Hf", 0.9897, 0.957, 0.8135], ["Ta", 0.4054, 0.8071, 0.8903], ["Ta", 0.9109, 0.436, 0.8272], ["O", 0.0087, 0.2793, 0.9472], ["O", 0.3744, 0.3658, 0.4559], ["Ta", 0.1463, 0.6753, 0.8558], ["O", 0.9277, 0.0919, 0.7714], ["O", 0.993, 0.0497, 0.4951], ["O", 0.2211, 0.6509, 0.7958], ["O", 0.1079, 0.1616, 0.5787], ["O", 0.5997, 0.2167, 0.6393], ["Ta", 0.7146, 0.3089, 0.6756], ["O", 0.1545, 0.9237, 0.7881], ["O", 0.1959, 0.6256, 0.7047], ["O", 0.7876, 0.9509, 0.9547], ["O", 0.2213, 0.8983, 0.7014], ["O", 0.7112, 0.2132, 0.4969], ["O", 0.2104, 0.2034, 0.9077], ["O", 0.6308, 0.1177, 0.9863], ["O", 0.2744, 0.9738, 0.9578], ["O", 0.5651, 0.3412, 0.8483], ["O", 0.5608, 0.9882, 0.5941], ["Ta", 0.8913, 0.8754, 0.9121], ["O", 0.4416, 0.3043, 0.7691], ["Hf", 0.4402, 0.4865, 0.8491], ["O", 0.2237, 0.4133, 0.7465], ["O", 0.024, 0.8985, 0.5718], ["Ta", 0.1693, 0.3702, 0.9046], ["O", 0.5315, 0.3028, 0.9483], ["O", 0.2699, 0.9836, 0.5529], ["O", 0.5655, 0.5397, 0.8936], ["O", 0.6519, 0.733, 0.6222], ["O", 0.5959, 0.4422, 0.6504], ["Hf", 0.996, 0.2914, 0.6185], ["Ta", 0.2644, 0.9912, 0.7481], ["O", 0.399, 0.9053, 0.7721], ["O", 0.5342, 0.5853, 0.8049], ["O", 0.3776, 0.3427, 0.6726], ["Hf", 0.6818, 0.641, 0.8566], ["O", 0.8795, 0.3656, 0.466], ["O", 0.7894, 0.6101, 0.8005], ["O", 0.0832, 0.0834, 0.849], ["O", 0.0658, 0.2543, 0.6767], ["O", 0.8023, 0.3232, 0.8032], ["O", 0.469, 0.7786, 0.9474], ["O", 0.5322, 0.0172, 0.4921], ["O", 0.3582, 0.152, 0.6186], ["O", 0.4288, 0.6631, 0.6327], ["Hf", 0.5809, 0.6137, 0.6687], ["O", 0.2812, 0.3976, 0.8596], ["Ta", 0.513, 0.6011, 0.5273], ["O", 0.2498, 0.4306, 0.9561], ["O", 0.0143, 0.3332, 0.8628], ["O", 0.1964, 0.7788, 0.4997], ["O", 0.2946, 0.362, 0.5744]]}, "structure_after_r2scan": {"lattice_angstrom": [[10.88, 0.0, 0.0], [0.0, 10.88, 0.0], [0.0, 0.0, 30.32]], "sites_fractional": [["Si", 0.9584, 0.977, 0.4492], ["Si", 0.2822, 0.2635, 0.4486], ["Si", 0.9984, 0.4695, 0.4513], ["Si", 0.2646, 0.7873, 0.4487], ["Si", 0.4874, 0.976, 0.4445], ["Si", 0.7802, 0.2747, 0.4511], ["Si", 0.4814, 0.4702, 0.4354], ["Si", 0.7547, 0.763, 0.4559], ["Si", 0.1288, 0.3628, 0.4044], ["Si", 0.379, 0.1204, 0.4031], ["Si", 0.1159, 0.882, 0.4053], ["Si", 0.3639, 0.6278, 0.4048], ["Si", 0.6355, 0.3663, 0.4002], ["Si", 0.8685, 0.1251, 0.4042], ["Si", 0.6298, 0.8668, 0.4034], ["Si", 0.8778, 0.622, 0.4123], ["Si", 0.9995, 0.2449, 0.3589], ["Si", 0.2465, 0.0009, 0.3591], ["Si", 0.9967, 0.7464, 0.3615], ["Si", 0.2454, 0.4981, 0.3592], ["Si", 0.5024, 0.2457, 0.3577], ["Si", 0.7469, 0.999, 0.3585], ["Si", 0.4971, 0.7469, 0.3592], ["Si", 0.7562, 0.5043, 0.3601], ["Si", 0.125, 0.125, 0.314], ["Si", 0.375, 0.375, 0.314], ["Si", 0.125, 0.625, 0.314], ["Si", 0.375, 0.875, 0.314], ["Si", 0.625, 0.125, 0.314], ["Si", 0.875, 0.375, 0.314], ["Si", 0.625, 0.625, 0.314], ["Si", 0.875, 0.875, 0.314], ["Si", 0.0, 0.0, 0.2691], ["Si", 0.25, 0.25, 0.2691], ["Si", 0.0, 0.5, 0.2691], ["Si", 0.25, 0.75, 0.2691], ["Si", 0.5, 0.0, 0.2691], ["Si", 0.75, 0.25, 0.2691], ["Si", 0.5, 0.5, 0.2691], ["Si", 0.75, 0.75, 0.2691], ["Si", 0.125, 0.375, 0.2243], ["Si", 0.375, 0.125, 0.2243], ["Si", 0.125, 0.875, 0.2243], ["Si", 0.375, 0.625, 0.2243], ["Si", 0.625, 0.375, 0.2243], ["Si", 0.875, 0.125, 0.2243], ["Si", 0.625, 0.875, 0.2243], ["Si", 0.875, 0.625, 0.2243], ["Si", 0.0, 0.25, 0.1794], ["Si", 0.25, 0.0, 0.1794], ["Si", 0.0, 0.75, 0.1794], ["Si", 0.25, 0.5, 0.1794], ["Si", 0.5, 0.25, 0.1794], ["Si", 0.75, 0.0, 0.1794], ["Si", 0.5, 0.75, 0.1794], ["Si", 0.75, 0.5, 0.1794], ["Si", 0.125, 0.125, 0.1346], ["Si", 0.375, 0.375, 0.1346], ["Si", 0.125, 0.625, 0.1346], ["Si", 0.375, 0.875, 0.1346], ["Si", 0.625, 0.125, 0.1346], ["Si", 0.875, 0.375, 0.1346], ["Si", 0.625, 0.625, 0.1346], ["Si", 0.875, 0.875, 0.1346], ["Si", 0.9965, 0.0016, 0.0889], ["Si", 0.2529, 0.2523, 0.0891], ["Si", 0.9942, 0.5041, 0.0905], ["Si", 0.251, 0.7497, 0.0889], ["Si", 0.4984, 0.0038, 0.0885], ["Si", 0.7524, 0.2503, 0.0895], ["Si", 0.4963, 0.5002, 0.0897], ["Si", 0.7497, 0.7531, 0.089], ["Si", 0.1199, 0.3798, 0.0477], ["Si", 0.3852, 0.1379, 0.0417], ["Si", 0.1245, 0.8767, 0.0454], ["Si", 0.3751, 0.6241, 0.0421], ["Si", 0.6265, 0.3782, 0.0471], ["Si", 0.8758, 0.1293, 0.0415], ["Si", 0.6231, 0.8774, 0.0436], ["Si", 0.8756, 0.6303, 0.0434], ["Si", 0.0265, 0.2391, 0.9998], ["Si", 0.2328, 0.0263, 0.0062], ["Si", 0.0233, 0.7329, 0.9995], ["Si", 0.2208, 0.5188, 0.0024], ["Si", 0.5392, 0.2418, 0.9956], ["Si", 0.7297, 0.0197, 0.9995], ["Si", 0.5211, 0.7317, 0.9991], ["Si", 0.726, 0.5238, 0.0032], ["Ta", 0.127, 0.5759, 0.7557], ["Ta", 0.9449, 0.0508, 0.5544], ["Hf", 0.7729, 0.0659, 0.7391], ["O", 0.133, 0.1352, 0.9968], ["O", 0.7748, 0.7749, 0.8843], ["Hf", 0.0161, 0.2593, 0.7344], ["O", 0.6752, 0.3979, 0.73], ["O", 0.2138, 0.8323, 0.8889], ["Hf", 0.4764, 0.3583, 0.6051], ["O", 0.8367, 0.2192, 0.7046], ["O", 0.5662, 0.5166, 0.4764], ["O", 0.4637, 0.6943, 0.7176], ["O", 0.4605, 0.7773, 0.545], ["O", 0.1026, 0.5661, 0.8974], ["O", 0.664, 0.0306, 0.6903], ["O", 0.9694, 0.7801, 0.9518], ["O", 0.2555, 0.2205, 0.4996], ["O", 0.6745, 0.7176, 0.4988], ["O", 0.6553, 0.7653, 0.7854], ["O", 0.862, 0.8699, 0.467], ["O", 0.02, 0.0172, 0.9247], ["O", 0.3845, 0.873, 0.4573], ["O", 0.1751, 0.6657, 0.5705], ["O", 0.1935, 0.1814, 0.7453], ["O", 0.1278, 0.6299, 0.9879], ["O", 0.7894, 0.9956, 0.5493], ["O", 0.0448, 0.5748, 0.8172], ["O", 0.2965, 0.8406, 0.6106], ["O", 0.9784, 0.6727, 0.7412], ["O", 0.5484, 0.5086, 0.5695], ["O", 0.5161, 0.7833, 0.8518], ["Ta", 0.4946, 0.835, 0.6019], ["Ta", 0.3298, 0.3011, 0.7212], ["O", 0.5222, 0.242, 0.5559], ["O", 0.4607, 0.8975, 0.6639], ["O", 0.8896, 0.1888, 0.5869], ["Ta", 0.1991, 0.8447, 0.5583], ["Ta", 0.8174, 0.725, 0.7532], ["O", 0.381, 0.9826, 0.8794], ["Hf", 0.4762, 0.7477, 0.7816], ["O", 0.0132, 0.8102, 0.8515], ["Ta", 0.1998, 0.5134, 0.5437], ["O", 0.7842, 0.239, 0.8975], ["O", 0.8582, 0.4005, 0.644], ["Hf", 0.6742, 0.3768, 0.9099], ["O", 0.8655, 0.0118, 0.8624], ["Hf", 0.3175, 0.7639, 0.6766], ["O", 0.6532, 0.1384, 0.7777], ["O", 0.3552, 0.5726, 0.5178], ["O", 0.9945, 0.426, 0.7612], ["Hf", 0.6317, 0.1083, 0.5364], ["O", 0.7374, 0.6855, 0.7021], ["O", 0.0796, 0.44, 0.5816], ["Hf", 0.6248, 0.3113, 0.7877], ["Hf", 0.9505, 0.1743, 0.8924], ["Hf", 0.5107, 0.0755, 0.6578], ["O", 0.3915, 0.1257, 0.7082], ["Hf", 0.2076, 0.0321, 0.8998], ["O", 0.7669, 0.4502, 0.9594], ["Ta", 0.281, 0.1758, 0.5611], ["O", 0.6269, 0.6303, 0.9873], ["O", 0.3302, 0.6507, 0.8752], ["O", 0.793, 0.502, 0.8698], ["O", 0.0928, 0.5057, 0.4936], ["O", 0.852, 0.8975, 0.7623], ["Hf", 0.9918, 0.9713, 0.8118], ["Ta", 0.3968, 0.8175, 0.8956], ["Ta", 0.9073, 0.4535, 0.8257], ["O", 0.0058, 0.2859, 0.9481], ["O", 0.3828, 0.3726, 0.4555], ["Ta", 0.1484, 0.6835, 0.8573], ["O", 0.9471, 0.1126, 0.7677], ["O", 0.998, 0.0546, 0.4953], ["O", 0.2356, 0.6677, 0.796], ["O", 0.1194, 0.1769, 0.5802], ["O", 0.6111, 0.2374, 0.6429], ["Ta", 0.7233, 0.3412, 0.6745], ["O", 0.1492, 0.9418, 0.7797], ["O", 0.1976, 0.6542, 0.7056], ["O", 0.7821, 0.9584, 0.9529], ["O", 0.2225, 0.9217, 0.6936], ["O", 0.7319, 0.2107, 0.4962], ["O", 0.2047, 0.2151, 0.908], ["O", 0.6292, 0.1234, 0.9851], ["O", 0.2729, 0.9769, 0.958], ["O", 0.5633, 0.351, 0.8489], ["O", 0.5548, 0.9994, 0.5934], ["Ta", 0.8887, 0.8877, 0.9111], ["O", 0.4472, 0.3238, 0.7632], ["Hf", 0.4373, 0.4931, 0.8565], ["O", 0.2203, 0.4288, 0.7413], ["O", 0.0456, 0.9135, 0.5742], ["Ta", 0.1602, 0.3822, 0.9056], ["O", 0.5339, 0.3139, 0.9482], ["O", 0.2791, 0.0041, 0.5477], ["O", 0.5732, 0.5557, 0.8938], ["O", 0.6374, 0.751, 0.6176], ["O", 0.61, 0.4678, 0.6488], ["Hf", 0.0042, 0.3104, 0.6158], ["Ta", 0.2674, 0.0068, 0.7423], ["O", 0.3951, 0.9104, 0.7661], ["O", 0.509, 0.5738, 0.8054], ["O", 0.3856, 0.3643, 0.6685], ["Hf", 0.6801, 0.6584, 0.8504], ["O", 0.8887, 0.3731, 0.4668], ["O", 0.8056, 0.6013, 0.799], ["O", 0.0858, 0.0914, 0.8479], ["O", 0.0767, 0.2763, 0.6737], ["O", 0.8078, 0.3317, 0.8028], ["O", 0.4674, 0.785, 0.9513], ["O", 0.5397, 0.0279, 0.4914], ["O", 0.3759, 0.1704, 0.6146], ["O", 0.4257, 0.668, 0.6341], ["Hf", 0.5861, 0.6385, 0.6669], ["O", 0.2735, 0.4081, 0.8612], ["Ta", 0.5267, 0.6166, 0.5242], ["O", 0.2459, 0.4412, 0.9562], ["O", 0.0113, 0.3471, 0.8634], ["O", 0.2001, 0.7916, 0.4983], ["O", 0.3092, 0.376, 0.5708]]}, "definitions": "The barrier for holes is the channel's valence edge less the insulator's, and that for electrons is the insulator's conduction edge less the channel's. By our own rule, the glass's valence edge passes over one filled level for every 20 anions, which in oxides usually puts it 0.2 to 0.7 eV under the highest, and with nitrogen can put it further. Its conduction edge passes over up to as many empty levels that are spread over fewer than ten atoms.", "run_times": ["r²SCAN and HSE06 on the channel's crystal in our DFT code (8 atoms): 26 s on 16 vCPUs (Intel Xeon).", "melt, quench and vibrations of the glass with PET-MAD, 6 runs (104 atoms): 1,534 to 1,599 s each on 4 vCPUs (AMD EPYC).", "r²SCAN relaxation of the glass in our DFT code, 6 runs (104 atoms): 231 to 659 s each on 16 vCPUs (AMD EPYC, Intel Xeon).", "levels of the glass in our DFT code, once with HSE06 and twice with dielectric-dependent PBE0, 6 runs (104 atoms): 315 to 992 s each on 16 vCPUs (AMD EPYC, Intel Xeon).", "melt and quench of the insulator on the channel with PET-MAD, 10 runs (208 atoms): 1,028 to 1,961 s each on 16 vCPUs (AMD EPYC, Intel Xeon).", "r²SCAN relaxation of the stack in our DFT code, 10 runs (208 atoms): 125 to 600 s each on 16 vCPUs (AMD EPYC, Intel Xeon)."]}